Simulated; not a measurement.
{"formula": "MnFeIrGe", "space_group": "Pmn2_1", "property": "electric field gradients and quadrupole couplings", "method": {"name": "r²SCAN", "program": "dft", "known_error": "These runs use the DFT code's usual PAW data, as the ground state did."}, "notes": ["The gradients are for atoms at rest. Vzz is the tensor's principal value of largest size. A coupling is the size of eQVzz/h, for the isotope's tabulated quadrupole moment Q (Stone, IAEA, INDC(NDS)-0833, 2021).", "Spin–orbit coupling is left out, which can move the gradients at and beside Ir. In our tests it moved some heavy elements' by next to nothing, and Bi's in Bi₂Se₃ by over half.", "The gradients are those of the magnetic state, whose order, uneven filling of the orbitals or slight distortion can give a site a gradient or an asymmetry that the structure's symmetry forbids. Where it makes a site's atoms differ, the largest is given. An NQR line leaves out the hyperfine field of that order, which would split it.", "The remaining notes are on the crystal's structure and ground state.", "r²SCAN puts the magnetic metals Cr, Fe and Co too low in energy beside many of their compounds, so one that has been made can seem unstable, most of all where that element is among its competing phases.", "r²SCAN can give a metal moments that are too large, or that the real one lacks, and can choose the wrong order."], "caution": "Some of these results are doubtful; see the notes after them.", "values": {"sites": {"Mn": {"Vzz_1e21_V_per_m2": 1.08, "asymmetry": 0.43, "isotope": "55Mn", "quadrupole_coupling_size_MHz": 8.59, "highest_NQR_line_MHz": 2.49}, "Fe": {"Vzz_1e21_V_per_m2": 5.24, "asymmetry": 0.16}, "Ir": {"Vzz_1e21_V_per_m2": 5.47, "asymmetry": 0.2, "Vzz_axis": "along its bonds to Ge and Mn", "isotope": "191Ir", "quadrupole_coupling_size_MHz": 108, "highest_NQR_line_MHz": 54.3}, "Ge": {"Vzz_1e21_V_per_m2": 1.17, "asymmetry": 0.7, "isotope": "73Ge", "quadrupole_coupling_size_MHz": 5.55, "highest_NQR_line_MHz": 0.888}}}, "structure": {"cell": {"a": 4.093, "b": 4.14, "c": 6.26}, "sites": [["Mn", "2a", 0, 0.2349, 0], ["Fe", "2a", 0, 0.7364, 0.2471], ["Ir", "2a", 0, 0.7392, 0.7504], ["Ge", "2a", 0, 0.2498, 0.5005]], "relaxed_in": "r²SCAN", "starting_structure": "a calculated one from the Open Quantum Materials Database"}, "ground_state": {"method": "r²SCAN", "program": "dft", "energy_above_hull_meV_per_atom": 128, "magnetic_order": "antiferromagnetic"}, "notes_on_the_results": {"notes": ["By Löwdin's projections in the DFT code, Ir's d orbitals hold 8.18 electrons, and dxy + dx²−y² − (dxz + dyz)/2 − dz² is +0.04, with z along the axis of Vzz. These counts move charge from anions to cations, so they compare only between sites with like neighbours, and to about 0.03 electron. A positive imbalance makes Vzz more positive, but uneven p orbitals, which aren't counted, often outweigh it.", "The gradient at Ir is less sure than the known error says.", "At Mn, Fe and Ge, a coarser mesh of k-points may change the gradient by up to a quarter, or by 0.04 × 10²¹ V/m² where it is small.", "The remaining notes are on the crystal's structure and ground state.", "The crystal's relaxation began in space group F-43m with 4 atoms in the primitive cell, and didn't keep that symmetry."]}, "run_times": {"this_property": ["r²SCAN single point with electric field gradients (16 atoms, 924 k-points, spin-polarised): 2.3 min on 16 vCPUs (Intel Xeon).", "r²SCAN single point with electric field gradients on a coarser k-mesh as a check (16 atoms, 420 k-points, spin-polarised): 50 s on 16 vCPUs (Intel Xeon).", "r²SCAN single point (16 atoms, 1,024 k-points, spin-polarised): 2.4 min on 16 vCPUs (AMD EPYC).", "Together these used 89 vCPU-minutes."]}}